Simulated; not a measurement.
{"formula": "SnTe", "space_group": "Fm-3m", "property": "the elastic constants, and the bulk, shear and Young's moduli", "method": {"name": "small strains, starting from the crystal as relaxed in r²SCAN", "program": "VASP 6.6.1", "run_in": "r²SCAN", "as_run": ["VASP strained the relaxed crystal, in r²SCAN."], "in_general": "The cell is strained slightly along each independent direction, its atoms are relaxed, and the elastic constants are read from the stresses, in the ground state's own method and magnetic order. The moduli are Hill's means for a dense polycrystal at 0 K. They say how a perfect crystal gives at first, and nothing of when it yields or breaks. Our DFT code, VASP or ABINIT gives the forces and stresses, and our own scripts fit the constants to them. Outside our DFT code they also relax the atoms, and they correct VASP's stress for its cutoff."}, "notes": ["VASP strained the relaxed crystal, in r²SCAN."], "caution": "Some of these results are doubtful; see the notes after them.", "values": {"bulk_modulus_in_GPa": 44, "shear_modulus_in_GPa": 30, "Young's_modulus_in_GPa": 74}, "structure": {"cell": {"a": 6.378}, "sites": [["Sn", "4a", 0, 0, 0], ["Te", "4b", 0.5, 0.5, 0.5]], "relaxed_in": "r²SCAN", "starting_structure": "a measured one from the Crystallography Open Database"}, "notes_on_the_results": {"notes": ["Elastic constants in GPa (atoms relaxed under strains of about 1%): C₁₁ = 126, C₁₂ = 2.8, C₄₄ = 18.2.", "A polycrystal, by Hill's mean: bulk modulus 43.7 GPa, shear modulus 30.4 GPa, Young's modulus 74.0 GPa, Poisson's ratio 0.22. The crystal is so anisotropic that the mean is only a rough guide, since Reuss's and Voigt's bounds put the shear modulus between 25.3 and 35.5 GPa."]}, "run_times": {"this_calculation": ["The learned potential PET-OMat, finite-difference Hessian to precondition DFT's relaxation, 2 runs (2 atoms): 1 s each on 4 vCPUs (AMD EPYC).", "VASP, r²SCAN relaxation in a fixed cell for the elastic constants, 2 runs (2 atoms, 9×9×9 k-mesh, 1 step): 36 to 40 s each on 16 vCPUs (Intel Xeon).", "Together these used 20 vCPU-minutes."]}}